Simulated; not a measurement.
{"formula": "HgS", "space_group": "P3_221", "property": "point defect", "of": {"defect": "Ag on Hg's site"}, "method": {"name": "r²SCAN+rVV10 supercell at one k-point, searched from several starting structures in PBEsol, corrected for its size, and set against HSE06's band edges, with the energies of the states that are stable or nearly so from a larger supercell of 144 atoms", "program": "VASP 6.6.1, with our DFT code for the band edges and the permittivity, and pydefect 0.10.1 for the correction", "known_error": "Twenty-four acceptors' levels were 0.26 eV from measured ones on average, and mostly too deep; formation energies were 0.5 eV off for Schottky and Frenkel pairs, nearly all in halides, and a like calculation of neutral oxygen vacancies was 0.8 eV off; those tests had no larger supercell, with which 21 acceptors' error fell from 0.22 to 0.16 eV."}, "notes": ["Charges from +3 to −3 were calculated, in a supercell of 54 atoms whose images lie 12.0 Å apart. There, at one mean-value k-point, away from Γ, VASP relaxed 30 defect structures with PBEsol, and then, with r²SCAN+rVV10, the best at each charge that the defect held. A relaxation stops, often at its first step in the second functional, once it is predicted to gain under 4 meV more in the first or 8 meV in the second, and that gain is counted. One that runs out of steps may have up to 50 meV left. The size correction (after Kumagai and Oba) uses a static permittivity of 15 to 21 by axis.", "Where Ag has a partly filled d or f shell, its levels are less sure, since r²SCAN misplaces such a shell.", "Only the nearest neighbours are listed, so longer bonds may be left out.", "The remaining notes are on the crystal's structure and ground state.", "The gap in r²SCAN+rVV10 is typically 20 to 30% too narrow, by our tests."], "caution": "Some of these results are doubtful; see the notes after them.", "values": {"host_band_gap_eV": 2.21, "stable_charges": null, "transition_levels": [{"charges": "+3/+1", "above_valence_band_eV": null, "below_conduction_band_eV": null}, {"charges": "+1/0", "above_valence_band_eV": null, "below_conduction_band_eV": null}, {"charges": "0/-1", "above_valence_band_eV": 0.75, "below_conduction_band_eV": 1.46}], "formation_energy_with_fermi_level_at_valence_band_top_eV": {"+3": 0.31, "+2": 0.62, "+1": null, "0": 0.72, "-1": 1.48}, "formation_energy_with_fermi_level_in_mid_gap_eV": 0.37, "growth_for_these_energies": {"favours_the_defect": "most", "chemical_potentials_from_elements_at_0_K_eV": {"Ag": -0.13, "Hg": -0.41}, "in_equilibrium_with": ["solid AgS₂ (structure by analogy)", "solid Ag₂HgS₂ from the Materials Project"]}, "unpaired_electrons": {"+3": 0, "+1": 0, "0": 1, "-1": 0}, "capture_of_a_carrier": {"charge_before": 0, "captures": "electron", "zero_phonon_line_eV": 1.46, "relaxation_energy_eV": 0.3, "mean_phonon_energy_meV": 21, "huang_rhys_factor": 14.6, "classical_barrier_to_nonradiative_capture_eV": 1.11, "emission_peak_if_radiative_eV": 1.16, "emission_width_at_300_K_eV": 0.3}}, "structure": {"cell": {"a": 4.161, "c": 9.534}, "sites": [["Hg", "3a", 0.2768, 0, "2/3"], ["S", "3b", 0.5076, 0, "1/6"]], "relaxed_in": "r²SCAN+rVV10", "starting_structure": "a measured one from the Crystallography Open Database"}, "ground_state": {"method": "r²SCAN+rVV10", "program": "our DFT code", "energy_above_hull_meV_per_atom": 0, "magnetic_order": "none"}, "notes_on_the_results": {"notes": ["Aligned by the mean electrostatic potential, HSE06's valence-band top lies 0.36 eV below r²SCAN+rVV10's, and its conduction-band bottom 0.20 eV above r²SCAN+rVV10's, whose gap is 1.65 eV with the supercell's settings. These values leave out spin–orbit coupling, which narrows the ground state's gap by 0.02 eV. Unless it is said below, a deep level stays put while those edges move, so its depth changes by that edge's shift.", "With r²SCAN+rVV10, VASP also relaxed the states that are stable or nearly so in a larger supercell, of 144 atoms whose images lie 15.7 Å apart, and corrected them likewise. That changed their energies by +0.50 eV at +3, +0.29 eV at +2, +0.32 eV at +1, −0.02 eV at 0, −0.01 eV at 0 with the hole trapped and −0.01 eV at −1. The results include those changes, while the structures, the relaxation that follows a capture and any other state's energy are the first cell's. Counting from the valence-band top, the first cell alone gave (+3/0) unsettled at 0.31 eV; (0/−1) at 0.75 eV. Not all of that is settled. A still larger cell might move (+3/0) by up to as much again, either way.", "At a charge of −1, it has 2 S at 2.40 Å, where Hg had 2 S at 2.39 Å. At a charge of 0, with one unpaired electron and 69% of the atoms' spin on one Ag and three S, it has 4 S at 2.42 to 2.75 Å, where Hg had 2 S at 2.39 Å, and lies 0.3 Å off the site. At a charge of +3, it has 4 S at 2.39 to 2.57 Å, where Hg had 2 S at 2.39 Å (of which 1 S is now 3.57 Å away), and lies 1.8 Å off the site, and one S atom has moved 2.9 Å towards the defect's site.", "At a charge of +1 it or the atoms near it can rearrange, but the best such structure that was found misses being stable by 0.25 eV where it comes nearest: it has 4 S at 2.46 to 2.95 Å, where Hg had 2 S at 2.39 Å, and lies 0.7 Å off the site, and one Hg atom has moved 0.9 Å away from the defect's site.", "At a charge of 0 the defect can capture an electron from the conduction-band bottom, which frees 1.46 eV. The atoms then move, by 5.0 amu^½ Å in mass-weighted distance, and give 0.30 eV to phonons, so the emission peaks at 1.16 eV. Of that relaxation, 0.14 eV is the correction for the cell's size, mostly for the ions' polarisation beyond it. The motion and its forces are only those within the cell. By the forces that set off that motion, the phonons' mean energy is 21 meV, and so the Huang–Rhys factor is 15. That makes the band 0.19 eV wide at half its height in the cold, and 0.30 eV at 300 K. The two states' parabolas cross 1.1 eV up, which is the classical barrier to capture without light. Any error in HSE06's gap passes into these energies. Stiff modes rule the phonons' mean energy, so the Huang–Rhys factor is a lower bound. In our tests in GaN, this method's emission peaks were 0.15 to 0.9 eV too low.", "The closed shell at a charge of +1 came out unstable beside a stable open one, from whose structure it wasn't started. So a lower form or spin of it may have been missed, and its energy and levels aren't settled.", "These numbers aren't settled, and are only for information. The charges that came out stable are +3, 0 and −1. With the Fermi level at the valence-band top, the formation energy came out at 0.84 eV at a charge of +1. Counted from the valence-band top, the runs put the level (+3/0) at 0.14 eV.", "With the Fermi level less than 0.73 eV below the conduction-band bottom its energy is below zero, so it would form until it had pushed the Fermi level back."]}, "run_times": {"this_property": ["Our DFT code, r²SCAN single point, 2 runs (6 atoms): 6 s (72 k-points) and 11 s (300 k-points) on 4 vCPUs (AMD EPYC).", "Our DFT code, r²SCAN single point with band energies, 4 runs (6 atoms): from 6 s (72 k-points, bands at 12 k-points) to 11 s (72 k-points, bands at 69 k-points) on 4 vCPUs (AMD EPYC), summing to 30 s.", "Our DFT code, HSE06 single point with band energies (6 atoms, 72 k-points, bands at 2 k-points): 20 s on 16 vCPUs (AMD EPYC).", "Our DFT code, r²SCAN DFPT Γ-point phonons, permittivity and Born charges with their ground state (6 atoms, 144 k-points, further k-points of its own for the field's response): 19 s on 16 vCPUs (AMD EPYC).", "pydefect, finite-size charge corrections, 43 runs: 2 to 4 s each on 4 vCPUs, summing to 96 s.", "Its runs, timed or not, include those on the perfect crystal, and any on an element, but not those behind its hull of competing phases."]}}